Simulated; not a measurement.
{"formula": "HgCr2O4", "space_group": "Fd-3m", "property": "orbital make-up of the electronic states", "method": {"name": "r²SCAN+U (U = 1 eV on Cr), with Löwdin's projections of the states", "program": "our DFT code", "known_error": "In our tests on eleven compounds of Cr to Ni, VASP's U, which acts on other orbitals than our DFT code's, gave the d states 1 to 9 points more of the valence edge, in one made the lowest empty state another band's, and moved the d states' centre up by up to 0.4 eV and the anion's p down by up to 0.6 in the five where those were compared, while another choice of orbitals often changes a share by 10 to 60% of itself."}, "notes": ["Our DFT code projects the states on free atoms' orbitals, made orthogonal by Löwdin's method, and our own script averages over energy, so counts and shares are approximate.", "A shell's centre is the mean energy of the middle 80% of its filled states, over all its element's atoms, and its marks are the means around their 10% and 90% points. Its count includes its share of the bonds, so a formally empty shell has one too.", "What a shell has below the lowest energy that is counted, as in the 2s bands of N, O and F, is left out, so its count can be short.", "Energies are from the valence-band top, and states are counted down to −12 eV, or −17 for Hg 5d. A shell may have gaps between its marks, so its centre is a mean and needn't be a level. Weight in a distant band can pull a mark far out, and the centre too.", "The U lowers the filled states of the shell that it acts on and raises the empty ones, so these figures depend on its size.", "The shares of the highest filled and the lowest empty state are means over any states that are degenerate with them. Those within 0.3 eV can differ, since a flatter band nearby can outweigh that state.", "These states are calculated without spin–orbit coupling, which would split Hg 5d.", "The remaining notes are on the crystal's structure and ground state.", "In our tests on oxides, the gap in r²SCAN with a U missed measured ones by 0.5 eV on average, and was about as often too wide as too narrow.", "r²SCAN+U can choose the wrong magnetic order, or give one to a crystal that really has none."], "caution": "Some of these results are doubtful; see the notes after them.", "structure": {"origin_choice": 2, "cell": {"a": 8.698}, "sites": [["Hg", "8a", 0.125, 0.125, 0.125], ["Cr", "16d", 0.5, 0.5, 0.5], ["O", "32e", 0.2708, 0.2708, 0.2708]], "relaxed_in": "r²SCAN+U (U = 1 eV on Cr)", "starting_structure": "a measured one from the Crystallography Open Database"}, "values": {"filled_shells": {"Hg 5d": {"electrons_per_atom": 9.9, "centre_eV": -5.61, "lower_mark_eV": -6.7, "upper_mark_eV": -2.6}, "Cr 3d": {"electrons_per_atom": 4.1, "centre_eV": -2.18, "lower_mark_eV": -5.4, "upper_mark_eV": -0.3}, "O 2p": {"electrons_per_atom": 5.1, "centre_eV": -3.63, "lower_mark_eV": -6.3, "upper_mark_eV": -1.2}}, "shares_within_0.3_eV_of_the_valence_band_top_percent": {"Cr 3d": 52, "O 2p": 39, "Hg 5d": 4, "the rest": 5}, "shares_within_0.3_eV_of_the_conduction_band_bottom_percent": {"O 2p": 14, "Cr 3d": 8, "the rest": 79}, "shares_of_the_highest_filled_state_percent": {"Cr 3d": 50, "O 2p": 39, "Hg 5d": 4, "the rest": 7}, "shares_of_the_lowest_empty_state_percent": {"Cr 3d": 8, "O 2p": 8, "the rest": 84}, "other_spins_edge_below_the_valence_band_top_eV": 0.9, "other_spins_edge_above_the_conduction_band_bottom_eV": 0.41, "top_and_bottom_have_opposite_spins": true}, "ground_state": {"method": "r²SCAN+U", "program": "our DFT code", "energy_above_hull_meV_per_atom": 9, "magnetic_order": "ferromagnetic"}, "notes_on_the_results": {"notes": ["The rest of the states lies in shells that aren't named, such as most elements' outer s, or in no orbital, as between the atoms. At the conduction-band bottom it is so large that the named shells are a poor description. Most metals' empty p shells aren't projected on, so their neighbours' counts and shares take in part of that weight.", "The remaining notes are on the crystal's structure and ground state.", "The gap depends on the magnetic order: on the k-points of the final runs in r²SCAN+U, an order with opposed spins at +3.3 meV per Cr has a gap about 0.3 eV wider than the given order's."]}, "run_times": {"this_property": ["Our DFT code, r²SCAN+U single point with density of states (14 atoms, 5×5×5 k-mesh, 11×11×11 k-mesh for the density of states, spin-polarised): 15 s on 16 vCPUs (AMD EPYC)."]}}